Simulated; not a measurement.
{"formula": "Ca3SnH2", "space_group": "Cmcm", "property": "quasiparticle band gap", "method": {"name": "G₀W₀ from r²SCAN, without phonons or spin–orbit coupling, but for the values that name the coupling", "program": "dft", "known_error": "In our tests on 16 semiconductors with heavy atoms, none an oxide, G₀W₀ from r²SCAN missed the measured band gap by 0.2 eV on average without spin–orbit coupling, and by 0.13 with it."}, "notes": ["For the gap with spin–orbit coupling, each band edge is moved as the coupling moves it in r²SCAN.", "The DFT code gives the quasiparticle levels, and our own scripts extrapolate them in plane waves and k-points and interpolate them onto a denser mesh of k-points."], "values": {"band_gap_eV": 0.87, "gap_type": "direct", "valence_top_at": "Γ", "conduction_bottom_at": "Γ", "least_direct_gap_eV": 0.87, "numerical_error_eV": 0.06, "quasiparticle_weight_at_valence_top": 0.74, "quasiparticle_weight_at_conduction_bottom": 0.74, "gap_between_the_same_states_in_r²SCAN_eV": 0.39, "gap_between_the_same_states_with_bare_exchange_eV": 4.8, "band_gap_with_spin_orbit_eV": 0.83, "least_direct_gap_with_spin_orbit_eV": 0.83}, "structure": {"cell": {"a": 8.852, "b": 11.364, "c": 5.233}, "sites": [["Ca", "4c", 0, 0.1094, 0.25], ["Ca", "8g", 0.2027, 0.3891, 0.25], ["Sn", "4c", 0, 0.6932, 0.25], ["H", "8e", 0.1516, 0, 0]], "relaxed_in": "r²SCAN", "starting_structure": "a measured one from the Crystallography Open Database"}, "ground_state": {"method": "r²SCAN", "program": "dft", "energy_above_hull_meV_per_atom": 0, "band_gap_eV": 0.39, "band_gap_with_spin_orbit_eV": 0.36, "magnetic_order": "none"}, "notes_on_the_results": {"notes": ["On 64 k-points, with the screening and the empty bands cut off at 100 eV, G₀W₀'s gap is an unconverged 0.87 eV. Extrapolating the mesh, from 32 and 64 points, changes that by +0.01 eV. Extrapolating the basis, by runs with harder PAW files and cutoffs of up to 260 eV on a coarser mesh, and by a remainder that is fitted to higher cutoffs in small cells, changes it by −0.02 eV. The numerical error is about ±0.06 eV, mostly from the basis."]}, "run_times": {"this_property": ["G₀W₀@r²SCAN quasiparticle energies with their ground state, 3 runs (12 atoms): from 29 s (32 k-points, 644 bands, 100 eV screening cutoff) to 56 s (64 k-points, 644 bands, 100 eV screening cutoff) on 16 vCPUs (Intel Xeon), summing to 2.2 min.", "G₀W₀@r²SCAN quasiparticle energies with their ground state, 3 runs (12 atoms, 2 k-points): from 14 s (644 bands, 100 eV screening cutoff) to 48 s (1,321 bands, 165 eV screening cutoff) on 4 vCPUs (Intel Xeon), summing to 86 s.", "r²SCAN single point with band energies (12 atoms, 90 k-points, bands at 14 k-points): 15 s on 4 vCPUs (Intel Xeon).", "r²SCAN+SOC single point with band energies (12 atoms, 54 k-points, with a search for the band edges over many further k-points): 14 s on 16 vCPUs (Intel Xeon).", "Together these used 45 vCPU-minutes."]}}